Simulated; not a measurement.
{"formula": "Rh3Te2", "space_group": "Cmcm", "property": "band gap", "method": {"name": "HSE06, without phonons or spin–orbit coupling", "program": "dft", "known_error": "In our tests HSE06 closed several narrow gaps, of up to 0.3 eV, and an optical one of 0.75 eV. A zero can also be false where the real crystal has a lower symmetry."}, "notes": ["The calculation keeps the crystal's symmetry, so it could miss a gap that needs orbitals or charges to order, or atoms to pair.", "The remaining notes are on the crystal's structure and ground state.", "A real form can lie above another if it is made at high pressure or temperature. DFT can also misrank two forms, as r²SCAN puts rutile above anatase, and hcp Co above bcc."], "values": {"band_gap_eV": 0.0, "band_gap_with_spin_orbit_eV": null}, "structure": {"cell": {"a": 3.705, "b": 12.541, "c": 7.763}, "sites": [["Rh", "4c", 0, 0.4635, 0.25], ["Rh", "8f", 0, 0.3391, 0.5599], ["Te", "4a", 0, 0, 0], ["Te", "4c", 0, 0.2535, 0.25]], "relaxed_in": "r²SCAN", "starting_structure": "a measured one from the Crystallography Open Database"}, "ground_state": {"method": "r²SCAN", "program": "dft", "energy_above_hull_meV_per_atom": 36, "band_gap_eV": 0.0, "band_gap_with_spin_orbit_eV": 0.0, "magnetic_order": "none"}, "notes_on_the_results": {"notes": ["HSE06 with spin–orbit coupling wasn't run, since so plain a metal would have no gap with it either.", "The remaining notes are on the crystal's structure and ground state.", "Another structure of this formula, one from Alexandria in space group P2_1/m, lies 26 meV per atom below the crystal."]}, "run_times": {"this_property": ["HSE06 single point with band energies (10 atoms, 96 k-points, bands at 11 k-points): 3.2 min on 16 vCPUs (AMD EPYC).", "HSE06 single point (10 atoms, 96 k-points): 63 s on 16 vCPUs (AMD EPYC).", "Together these used 67 vCPU-minutes."]}}